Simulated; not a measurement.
{"formula": "Ni2AgGa", "space_group": "P4/mmm", "property": "plasma frequency and Fermi velocity", "method": {"name": "r²SCAN", "program": "The DFT code and BoltzTraP2 26.3.1", "known_error": "In our tests on 28 metals, its plasma frequencies missed the measured ones by 13% in the median and were mostly too high, most of all in the magnets Fe and FeSn, at 1.7 and 2.6 times the measured."}, "notes": ["BoltzTraP2 interpolated the bands from 855 irreducible k-points. The sums over the Fermi surface are at 300 K, without spin–orbit coupling. The plasma frequency is Drude's, unscreened. All electrons are taken to have one mean free path λ, which isn't calculated. Correlations that make electrons heavier are left out."], "structure": {"cell": {"a": 3.847, "c": 3.462}, "sites": [["Ni", "2e", 0, 0.5, 0.5], ["Ag", "1a", 0, 0, 0], ["Ga", "1c", 0.5, 0.5, 0]], "relaxed_in": "r²SCAN", "starting_structure": "a calculated one from the Alexandria database"}, "values": {"plasma_frequency_eV": 3.61, "rms_fermi_velocity_1e5_m_per_s": 5.23, "resistivity_times_mean_free_path_1e-16_ohm_m2": 20.6, "lowest_plasma_frequency_eV": 3.12, "highest_plasma_frequency_eV": 4.43, "resistivity_times_mean_free_path_along_best_axis_1e-16_ohm_m2": 14.6, "resistivity_times_mean_free_path_along_worst_axis_1e-16_ohm_m2": 26.0}, "ground_state": {"method": "r²SCAN", "program": "dft", "energy_above_hull_meV_per_atom": 198, "magnetic_order": "none"}, "notes_on_the_results": {"notes": ["The plasma frequency is 3.12 eV in the ab plane and 4.43 along c, with a root mean square of 3.61. On their own k-mesh, these sums have 0.23 states per eV and atom at the Fermi level.", "The resistivity times λ is 26.0 × 10⁻¹⁶ Ω m² in the ab plane and 14.6 along c, with a harmonic mean of 20.6."]}, "run_times": {"this_property": ["r²SCAN single point with band energies, 5 runs (4 atoms, 784 k-points): from 10 s (bands at 140 k-points) to 20 s (bands at 320 k-points) on 4 vCPUs (Intel Xeon), summing to 78 s.", "BoltzTraP2, band interpolation and Boltzmann transport, 3 runs (4 atoms, 6 bands): from 6 s (140 irreducible k-points) to 11 s (855 irreducible k-points) on 4 vCPUs (AMD EPYC), summing to 26 s.", "Together these used 6.9 vCPU-minutes."]}}